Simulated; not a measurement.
{"formula": "Sr2Pd3Ge", "space_group": "R-3m", "property": "surface energy and work function", "of": {"face": "(1 0 -1 1)", "terminations": ["Pd, with Sr at 0.59 Å beneath it as cut", "Sr, with Pd2Ge at 1.73 Å beneath it as cut"]}, "method": {"name": "r²SCAN on a slab", "program": "dft", "known_error": "In our r²SCAN tests, work functions were 0.2 eV too low on average and up to 0.7 (37 faces of 16 crystals), and five elements' mean surface energies within 21% of measurement; compounds' are untested."}, "notes": ["The surface stress is rough: in our test on one face of a metal, it went from 0.8 to 1.9 N/m with the mesh and the thickness.", "The cut breaks 26.6 Sr–Pd (3.11 to 3.31 Å), 11.4 Sr–Sr (3.24 to 3.48 Å), 7.6 Pd–Pd (2.88 Å), 7.6 Sr–Ge (3.37 Å) and 3.8 Pd–Ge (2.70 Å) bonds per nm², for the two new faces together.", "The slab's two sides differ, so its energy and stress are their means, and any pair of numbers is in the order of the terminations.", "The slab is bare and stoichiometric. A learned potential (PET-OMat) chose its cut and starting positions, from which r²SCAN relaxed it, with its middle held. A reconstruction may have been missed, and no other thickness was tried."], "values": {"mean_surface_energy_J_per_m2": 0.8, "work_function_eV": [2.94, 1.97], "mean_tensile_surface_stress_averaged_over_directions_N_per_m": 2.2, "outer_atoms_move_out_from_slab_middle_A": [{"Pd": -0.32}, {"Sr": 0.02}]}, "structure": {"cell": {"a": 5.766, "c": 12.725}, "sites": [["Sr", "6c", 0, 0, 0.3727], ["Pd", "9d", 0.5, 0, 0.5], ["Ge", "3a", 0, 0, 0]], "relaxed_in": "r²SCAN", "starting_structure": "a calculated one from the Alexandria database", "slab": {"atoms": 18, "thickness_A": 13.9, "surface_cell": {"a": 5.39, "b": 5.39, "gamma": 115.4}}}, "ground_state": {"method": "r²SCAN", "program": "dft", "energy_above_hull_meV_per_atom": 38, "magnetic_order": "none"}, "notes_on_the_results": {"notes": ["Another cut of this face gives 0.75 J/m²."]}, "run_times": {"this_property": ["The learned potential PET-OMat, first guess at the structure, which DFT may not use (6 atoms): 9 s on 4 vCPUs (AMD EPYC).", "The learned potential PET-OMat, screening and relaxations of candidate slabs, 4 runs (at most 112 atoms): from 39 s (1 face) to 4.7 min (12 faces) on 16 vCPUs (AMD EPYC), summing to 7.5 min.", "r²SCAN relaxation in a fixed cell, 6 runs (cell with vacuum): from 30 s (24 atoms, 49 k-points, 5 steps) to 2.0 min (48 atoms, 28 k-points, 5 steps) on 16 vCPUs (Intel Xeon), summing to 7.0 min.", "r²SCAN single point, 9 runs: from 23 s (12 atoms, 840 k-points) to 3.5 min (48 atoms, 60 k-points, cell with vacuum) on 16 vCPUs, summing to 15 min.", "r²SCAN single point, 3 runs (6 atoms): from 60 s (1,600 k-points) to 1.9 min (1,870 k-points) on 4 vCPUs (Intel Xeon), summing to 3.9 min.", "Together these used 8.1 vCPU-hours.", "These runs were for 6 cuts of its faces together."]}}